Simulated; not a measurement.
{"material": "amorphous Ga₂O₃", "defect": "N in place of O", "method": "These results are calculated by density functional theory, in the hybrid HSE06 unless a key names another functional. The film is modelled by 6 periodic cells, with no surface, which were chosen from 8 for a low energy and a wide gap. First the learned potential PET-MAD-S 1.6 quenched them from the melt at about 50 K/ps, with springs to keep hot anions from pairing. r²SCAN then aged each by keeping whichever of over 100 local disturbances lowered it, and r²SCAN+rVV10 relaxed it to zero stress. Plain r²SCAN then relaxed its atoms once more. Each site is a random O atom of a cell. The film only relaxes about the defect, and isn't melted or annealed with it, so an impurity that was there during growth may be bonded otherwise. Our plane-wave PAW DFT code relaxed each charge at fixed volume and spin, first in r²SCAN (500 eV) from distorted starts and from the neighbouring charges' structures, and then in HSE06 (450 eV) from the best of those, at the k-point (¼, ¼, ¼), with Γ too for the band edges. Spin–orbit coupling and zero-point motion are left out. Charged cells have Kumagai and Oba's correction, and vertical levels that of Gake et al., both in our own code, with the film's dielectric constants from perturbation theory in r²SCAN, at Γ in one to three of its cells.", "known_error": "In our tests, mostly on vacancies, H and main-group guests in oxides and nitrides, a site's thermodynamic level in HSE06 moved by 0.05 eV in VASP at the same structures (root mean square), by 0.2 in a cell four times as large, and by 0.2 with 60% more starts, which moved a mean of six sites by 0.1. Most hardly moved, and a few by 1 eV or more. Those starts moved HSE06's vertical levels by 0.4 eV, and formation energies in both HSE06 and r²SCAN by 0.2, apart from two sites in Si₃N₄. Where we compared them, HSE06's gaps of such cells lay from about 1.5 eV under measured ones (SiO₂ and AlN) to about 1 over (Nb₂O₅), so whether a level near an edge is in a real film's gap isn't settled.", "check_against_measurements": "In HSE06, eleven vertical levels in amorphous oxides were 0.9 eV from measured absorption, photoemission and detrapping energies (root mean square), which misses our bar of 0.6, though an absorption also has the attraction that these leave out. The error in a change was 1.2 eV, against 2.1 for predicting none. HSE06's thermodynamic levels in two silicate glasses failed against redox potentials in melts: under 80% of pairs were in order, and changes were worse than predicting none. A melt compensates each charge and these cells don't, and the errors follow the defect's charge, by about 1 eV for each unit.", "definitions": "A level is the Fermi level at which two relaxed charges are equal in energy, whatever barrier lies between them. A vertical level keeps the atoms of its first charge, and has no attraction between electron and hole. Each method's edges are its own highest filled and lowest empty levels of the same cell with nothing added. They can be tail states, and they and the film's own traps can lie on the miscoordinated atoms that a fast quench leaves. U is the level at which a charge gains an electron less that at which it loses one. It is given only at sites where every carrier is on or beside the defect, so its mean needn't be the difference of the mean levels. A carrier counts as spread if under about half of it lies in a sphere of 15 atoms' volume. So small a cell can't hold a shallow, hydrogen-like state. A state with no unpaired electron is spin-restricted. Each method has its own state of each charge, which is the lowest that it found, except that one with a spread carrier has to be 0.7 eV lower to count, and one with a carrier trapped elsewhere 0.5 eV. Charges that weren't tried can be lower, as the film itself can trap further carriers. A bond is any contact within 0.45 Å of the covalent radii's sum that no third atom bridges at over 80°. Formation energies have the Fermi level at the method's own valence edge, and exchange atoms with N₂ molecules and O₂ molecules. They leave out what the glass itself gained, where undoing the defect shows a gain. An atom's spin or share is that in its Voronoi cell.", "charges_tried": ["+1", "0", "−1"], "site": "4 of 6", "place_angstrom": [4.89, 3.67, 7.04], "bonds_of_the_O_that_was_there_in_r2scan": "Ga at 1.84, Ga at 1.92, Ga at 1.92 Å", "the_host_cells_atoms_by_number_of_bonds_in_r2scan": {"Ga": {"4": 15, "5": 23, "6": 4}, "O": {"3": 53, "4": 10}}, "structure_before_relaxing_made_from_the_r2scan_host": {"lattice_angstrom": [[10.569, -0.073, -0.268], [-0.071, 10.594, 0.08], [-0.266, 0.076, 10.57]], "positions_angstrom": {"Ga1": [5.75, 8.42, 4.75], "Ga2": [0.6, 3.63, 4.98], "Ga3": [1.84, 9.27, 3.07], "Ga4": [3.6, 7.51, 6.93], "Ga5": [6.19, 9.57, 7.2], "Ga6": [1.08, 9.78, 0.24], "Ga7": [9.38, 9.26, 2.07], "Ga8": [5.06, 2.81, 3.34], "Ga9": [3.12, 1.49, 0.92], "Ga10": [7.86, 6.61, 6.37], "Ga11": [5.91, 2.19, 6.37], "Ga12": [7.28, 0.48, 4.23], "Ga13": [10.01, 6.97, 4.43], "Ga14": [1.47, 3.83, 9.96], "Ga15": [7.93, 7.07, 0.19], "Ga16": [7.8, 3.69, 4.24], "Ga17": [5.35, 0.47, 9.79], "Ga18": [3.54, 5.74, 9.87], "Ga19": [9.54, 4.31, 1.7], "Ga20": [6.12, 4.52, 1.06], "Ga21": [9.98, 2.07, 9.99], "Ga22": [9.15, 9.82, 6.56], "Ga23": [0.94, 1.61, 7.55], "Ga24": [0.95, 8.21, 8.66], "Ga25": [3.84, 2.69, 8.31], "Ga26": [8.58, 10.05, 9.67], "Ga27": [7.16, 2.46, 9.34], "Ga28": [0.76, 6.53, 0.89], "Ga29": [4.34, 7.13, 2.34], "Ga30": [9.33, 5.62, 9.03], "Ga31": [4.71, 10.16, 2.38], "Ga32": [2.49, 4.43, 2.23], "Ga33": [7.83, 1.65, 1.48], "Ga34": [2.11, 6.01, 4.49], "Ga35": [7.45, 6.41, 3.06], "Ga36": [10.12, 1.03, 3.78], "Ga37": [4.97, 4.96, 5.73], "Ga38": [6.31, 5.44, 8.51], "Ga39": [8.95, 3.47, 7.28], "Ga40": [2.84, 1.27, 5.24], "Ga41": [1.12, 9.18, 5.79], "Ga42": [4.0, 8.6, 9.93], "O43": [0.43, -0.04, 6.88], "O44": [8.92, 7.64, 2.99], "O45": [-0.41, 0.32, 0.46], "O46": [7.54, 6.81, 8.97], "O47": [5.89, 4.25, 4.35], "O48": [6.12, 6.02, 6.78], "O49": [4.56, 4.07, 2.01], "O50": [2.29, 5.37, 0.38], "O51": [9.59, 3.0, 3.75], "O52": [5.73, 6.98, 3.63], "O53": [3.86, 1.63, 9.93], "O54": [7.19, 0.71, 10.33], "O55": [4.38, 1.34, 2.3], "O56": [2.17, 10.56, 1.52], "O57": [2.04, 2.95, 1.13], "O58": [0.43, 5.53, 5.16], "O59": [4.7, 8.76, 6.19], "O60": [2.31, 4.08, 4.12], "O61": [7.86, 4.58, 2.51], "O62": [4.3, 7.1, 0.54], "O63": [6.68, 6.37, 1.3], "O64": [6.91, 2.1, 3.29], "O65": [10.26, 9.3, 9.02], "O66": [3.53, 6.12, 5.72], "O67": [3.68, 8.76, 2.95], "O68": [2.22, 9.07, 9.74], "O69": [0.75, 8.31, 1.51], "O70": [6.37, 0.44, 5.93], "O71": [5.17, 9.58, 8.74], "O72": [8.52, 0.3, 2.54], "O73": [7.92, 9.82, 7.95], "O74": [8.43, 8.77, 0.51], "O75": [5.74, 1.76, 8.3], "O76": [0.14, 10.06, 3.44], "O77": [9.33, 5.82, 0.39], "O78": [2.75, 1.69, 7.1], "O79": [1.07, 1.89, 9.39], "O80": [8.8, 1.91, 8.52], "O81": [5.22, 4.94, 9.88], "O82": [0.3, 6.75, 9.53], "O83": [6.77, 2.88, 0.52], "O84": [4.49, 2.01, 4.93], "O85": [3.97, 7.07, 8.64], "O86": [7.25, 8.35, 5.93], "O87": [0.05, 3.09, 6.8], "O88": [1.87, 8.08, 7.09], "O89": [2.86, 4.19, 8.85], "O90": [5.04, 9.78, 0.63], "O91": [2.44, 10.11, 4.85], "O92": [8.91, 0.4, 5.08], "O93": [0.57, 5.19, 2.26], "O94": [6.11, 9.78, 3.55], "O95": [9.38, 2.64, 0.97], "O96": [9.92, 8.24, 5.85], "O97": [7.6, 4.12, 8.68], "O98": [9.11, 5.48, 7.18], "O99": [8.26, 5.86, 4.7], "O100": [1.15, 1.82, 4.69], "O101": [10.25, 3.99, 9.39], "O102": [7.62, 3.04, 6.01], "O103": [1.25, 7.81, 4.33], "O104": [2.91, 6.18, 2.83], "N105": [4.89, 3.67, 7.04]}}, "gap_in_hse06_ev": 3.67, "gap_in_r2scan_ev": 2.52, "levels": [{"charges": "+1/0", "above_valence_edge_in_hse06_ev": 2.54, "below_conduction_edge_in_hse06_ev": 1.13, "above_valence_edge_in_r2scan_ev": 1.51}, {"charges": "0/−1", "above_valence_edge_in_hse06_ev": 1.73, "below_conduction_edge_in_hse06_ev": 1.94, "above_valence_edge_in_r2scan_ev": 0.99}, {"charges": "+1/−1", "above_valence_edge_in_hse06_ev": 2.13, "below_conduction_edge_in_hse06_ev": 1.54, "above_valence_edge_in_r2scan_ev": 1.25}], "vertical_levels": [{"from_charge": "0", "to_charge": "−1", "above_valence_edge_in_hse06_ev": 3.67, "below_conduction_edge_in_hse06_ev": 0.0}], "u_by_charge_in_hse06_ev": {"0": -0.81}, "states_in_hse06": [{"charge": "+1", "unpaired_electrons": 0, "carriers": "on or beside the defect", "lowest_of_the_charges_tried_at_fermi_levels": "below 2.13 eV", "formation_energy_in_hse06_ev": 2.19, "formation_energy_in_r2scan_ev": 3.14, "correction_included_in_hse06_ev": 0.14, "bonds_of_the_added_N": "O at 1.48, Ga at 1.93, Ga at 1.93, Ga at 2.14 Å", "new_bonds_between_anions": ["O84–N105 at 1.48 Å"], "unpaired_electrons_tried_in_either_method": [0, 2], "starts": {"HSE06": 1, "r²SCAN": 15}, "largest_force_ev_per_angstrom": 0.045, "relaxed_positions_of_atoms_that_moved_over_0.15_angstrom": {"Ga11": [6.36, 2.16, 6.58], "Ga14": [1.62, 3.73, 9.83], "Ga15": [7.8, 7.14, 0.11], "Ga18": [3.61, 5.75, 9.73], "Ga19": [9.5, 4.48, 1.42], "Ga25": [3.86, 2.53, 8.13], "Ga27": [7.25, 2.58, 9.47], "Ga28": [1.3, 6.6, 0.98], "Ga30": [9.68, 5.73, 9.07], "Ga37": [4.97, 4.85, 5.63], "Ga38": [6.41, 5.54, 8.6], "Ga39": [9.11, 3.59, 7.42], "O46": [7.11, 7.18, 8.92], "O47": [6.0, 4.32, 4.21], "O48": [6.1, 5.76, 6.8], "O50": [2.49, 5.22, 0.27], "O61": [8.03, 4.64, 2.53], "O68": [2.27, 9.24, 9.69], "O69": [0.95, 8.33, 1.5], "O75": [5.81, 2.02, 8.37], "O77": [9.1, 5.81, 0.13], "O78": [2.71, 1.45, 7.12], "O82": [0.61, 6.82, 9.65], "O84": [4.23, 2.32, 5.01], "O89": [3.0, 4.1, 8.65], "O93": [0.58, 5.2, 2.0], "O98": [9.14, 5.68, 7.32], "O101": [10.4, 4.02, 9.25], "O102": [7.82, 3.16, 6.06], "O104": [2.8, 6.23, 2.62], "N105": [4.68, 3.04, 6.22]}}, {"charge": "0", "unpaired_electrons": 1, "carriers": "on or beside the defect", "formation_energy_in_hse06_ev": 4.73, "formation_energy_in_r2scan_ev": 4.65, "bonds_of_the_added_N": "Ga at 1.88, Ga at 1.91, Ga at 1.93 Å", "atoms_with_most_spin": [{"atom": "N105", "spin": 0.86}], "unpaired_electrons_tried_in_either_method": [1], "starts": {"HSE06": 1, "r²SCAN": 16}, "largest_force_ev_per_angstrom": 0.048, "relaxed_positions_of_atoms_that_moved_over_0.15_angstrom": {"N105": [4.75, 3.51, 6.88]}}, {"charge": "−1", "unpaired_electrons": 0, "lowest_of_the_charges_tried_at_fermi_levels": "above 2.13 eV", "formation_energy_in_hse06_ev": 6.45, "formation_energy_in_r2scan_ev": 5.64, "correction_included_in_hse06_ev": 0.12, "bonds_of_the_added_N": "Ga at 1.89, Ga at 1.90, Ga at 1.91, Ga at 1.93 Å", "unpaired_electrons_tried_in_either_method": [0], "starts": {"HSE06": 1, "r²SCAN": 8}, "largest_force_ev_per_angstrom": 0.041, "relaxed_positions_of_atoms_that_moved_over_0.15_angstrom": {"Ga10": [7.79, 6.6, 6.6], "Ga15": [7.92, 7.04, 0.02], "Ga25": [3.7, 2.73, 8.25], "Ga38": [6.0, 4.81, 8.22], "O46": [7.81, 6.86, 8.79], "O61": [7.98, 4.62, 2.61], "O75": [5.96, 1.62, 8.31], "O99": [8.19, 5.99, 4.81]}}]}